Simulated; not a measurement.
{"reaction": "TeH(tBu) → Te + isobutane", "what": "Reductive elimination of H–tBu from (tert-butyl)hydridotellurium, in the gas", "ligands": {"tBu": "tert-butyl"}, "about": "Each species is calculated as one uncharged molecule in vacuum, in its lowest form found, whatever its form in a real solid, liquid or vapour. Molecules are chosen to fill series, and some have never been made.", "series": ["Reductive elimination of H–tBu from MH(tBu), in the gas", "Reductive elimination of H–X from TeHX, in the gas"], "method": {"program": "The DFT code, in Gaussian basis sets, with all electrons and scalar relativity (X2C).", "structures": "Shapes, conformers and spins were searched with the learned potential OrbMol-v2. The lowest few of each spin were then relaxed in PBE0-D3(BJ), which also gave the harmonic vibrations. That used x2c-TZVPPall on C and H, and the energies' basis on other atoms.", "energies": "Single points on those structures, each with a search for lower electronic states, in x2c-TZVPPall (quadruple zeta from K on) with added diffuse functions, and with no counterpoise correction. Open shells are unrestricted, and so is a singlet where that lowers it. Each species has the spin that is lowest in ωB97M-V, which is the main method. ωB97M(2) is a double hybrid.", "CCSD(T)": "On restricted Hartree–Fock orbitals, in x2c-TZVPPall, plus MP2's change on going to x2c-QZVPPall with added diffuse functions. Hf to Hg instead have cc-pwCVTZ-PP and cc-pwCVQZ-PP, with core potentials. The valence is correlated, with any shells just under it, and the rest is frozen. It isn't extrapolated to a complete basis.", "thermal_terms": "An ideal gas at 1 bar, of rigid rotors with PBE0-D3(BJ)'s unscaled harmonic vibrations. The entropy of modes under about 100 cm⁻¹ is damped by Grimme's formula. Only one conformer counts, so entropies and free energies of floppy molecules are rough. All the methods share these terms, and the spin–orbit shift.", "charges_and_bond_orders": "Intrinsic charges and spin populations come from the DFT code's own form of intrinsic atomic orbitals, and bond orders are Wiberg–Mayer indices in similar orbitals.", "spin_orbit_coupling": "Only degenerate radicals' first-order lowering is counted, from their PBE0 orbitals, or for a free atom from the DFT code's built-in PBE atom."}, "check_against_measurements": "This reaction counts as unchecked, as the check had too few cases like it. On 16 measured enthalpies of reductive elimination (of H2, CH4, SiH4 or a halogen, mostly from groups 13 and 14), ωB97M-V is off by a mean of 11 kJ/mol (3.7%), and passes the marks that were set beforehand.", "check_of_the_search": "Of 139 random reactions that were searched again, with 2.5 times the effort and other random starts, 0 of 263 species and 2 of 32 saddles came out over 4 kJ/mol lower. The largest fall in a barrier was 41 kJ/mol (13%). The reaction enthalpies moved by a mean of 0.1 kJ/mol (0.04%). That leaves out 1 whose repeat hadn't ended.", "doubts": ["Te has a degenerate ground state, whose spin–orbit lowering (about 27 kJ/mol to first order) is treated only roughly, and may be missed in part or wholly. Every method shares that error."], "products_less_reactants": {"enthalpy_at_298_K_kJ_per_mol": {"ωB97M-V": 66.5, "PBE0-D3(BJ)": 79.4, "r²SCAN-D4": 74.5, "ωB97M(2)": 78.0, "CCSD(T)": 76.5}, "agreement": "The 5 values agree on its sign. They span 13 kJ/mol, or 19% of ωB97M-V's.", "its_parts_kJ_per_mol": {"ωB97M-V electronic energy": 82.5, "spin–orbit shift": -26.6, "PBE0-D3(BJ) zero-point energy": 9.8, "heating to 298 K": 0.9}, "PBE0-D3(BJ)_entropy_at_298_K_J_per_mol_K": 115, "ωB97M-V_Gibbs_energy_at_1_bar_kJ_per_mol": {"298 K": 32, "500 K": 9, "700 K": -12}, "D3(BJ)_dispersion's_part_of_PBE0's_value_kJ_per_mol": 13.5}, "barrier": {"path": "One step, in the reactant's spin, in which a hydrogen moves from the centre to the ligand, which leaves. No other mechanism was searched, and one may be faster. No saddle in the product's spin was searched, nor the crossing to it, so the real rate may be higher or lower by powers of ten.", "search": "It's the lowest found in 16 tries with the learned potential OrbMol-v2, refined in PBE0-D3(BJ). Only the potential's own saddle, which lies close by, was followed downhill to both sides.", "check_against_measurements": "This reaction counts as unchecked, as the check had too few cases like it. A check on 9 measured activation energies (of β-hydride elimination from alkyls of B, Al and Ga, and of the decay of SiH4, Si2H6 and GeH4) missed its marks, as only 5 gave a saddle in PBE0. With ωB97M-V added for such saddles, 9 of the same cases give one, and ωB97M-V is off by a mean of 10 kJ/mol (6.3%), and most on Si2H6, whose saddle lies under its products. Its changes between like molecules are 83% off, and too few are clear for a verdict.", "notes": ["The saddle is a singlet, and leads to products of that spin or to their complex. Reaching the triplet product needs a change of spin, and a saddle in that spin may lie lower."], "from_the_separate_reactants_to_the_saddle_without_tunnelling": {"enthalpy_at_298_K_kJ_per_mol": {"ωB97M-V": 161.8, "PBE0-D3(BJ)": 156.1, "r²SCAN-D4": 152.2, "ωB97M(2)": 160.9, "CCSD(T)": 160.2}, "agreement": "The 5 values agree on its sign. They span 10 kJ/mol, or 6% of ωB97M-V's.", "its_parts_kJ_per_mol": {"ωB97M-V electronic energy": 169.5, "spin–orbit shift": -3.1, "PBE0-D3(BJ) zero-point energy": -4.3, "heating to 298 K": -0.3}, "PBE0-D3(BJ)_entropy_at_298_K_J_per_mol_K": 0, "ωB97M-V_Gibbs_energy_at_1_bar_kJ_per_mol": {"298 K": 162, "500 K": 162, "700 K": 163}, "D3(BJ)_dispersion's_part_of_PBE0's_value_kJ_per_mol": 0.3}, "saddle_in_PBE0-D3(BJ)": {"imaginary_wavenumber_cm⁻¹": 944, "breaking": [{"bond": "Te–H", "length_Å": 1.697, "order": 0.65}, {"bond": "Te–C", "length_Å": 2.533, "order": 0.59}], "forming": [{"bond": "C–H", "length_Å": 1.483, "order": 0.3}], "moving_hydrogen's_intrinsic_charge_e": 0.1, "centre's_intrinsic_charge_e": -0.25, "atoms_Å": "Te 0.000 0.000 0.000; H 0.393 1.650 -0.017; C 0.499 3.438 -0.732; C -0.030 2.143 -1.351; C -1.506 2.251 -1.633; C 0.813 1.727 -2.528; H 1.557 3.369 -0.476; H 0.381 4.226 -1.483; H -0.065 3.727 0.156; H -1.883 1.370 -2.147; H -2.081 2.393 -0.719; H -1.666 3.130 -2.272; H 0.841 2.564 -3.239; H 1.838 1.506 -2.231; H 0.403 0.854 -3.029"}}, "rates": {"method": "Transition-state theory for this one path, with no tunnelling or recrossing. It's capped where the step or its reverse would outrun the collisions of hard spheres 5 Å across. No saddle in the product's spin was searched, nor the crossing to it, so the real rate may be higher or lower by powers of ten. It's the forward rate alone, in the high-pressure limit, so a small molecule at a reactor's pressure can be far slower, and a surface far faster. The rates aren't checked against measurements, and an error of 10 kJ/mol changes one 8-fold at 300 °C. The methods share their entropies, whose error can be tenfold too, and isn't in the spread.", "200 °C": {"log10_of_the_rate_per_s": {"ωB97M-V": -4.9, "PBE0-D3(BJ)": -4.3, "r²SCAN-D4": -3.8, "ωB97M(2)": -4.8, "CCSD(T)": -4.7}, "spread_across_methods_in_powers_of_ten": 1.1, "in_ωB97M-V": {"set_by": "the saddle", "ΔH_kJ_per_mol": 161, "log10_of_the_prefactor_of_exp(−ΔH/RT)_per_s": 12.9}}, "300 °C": {"log10_of_the_rate_per_s": {"ωB97M-V": -1.7, "PBE0-D3(BJ)": -1.2, "r²SCAN-D4": -0.8, "ωB97M(2)": -1.6, "CCSD(T)": -1.6}, "spread_across_methods_in_powers_of_ten": 0.9, "in_ωB97M-V": {"set_by": "the saddle", "ΔH_kJ_per_mol": 160, "log10_of_the_prefactor_of_exp(−ΔH/RT)_per_s": 12.9}}, "400 °C": {"log10_of_the_rate_per_s": {"ωB97M-V": 0.5, "PBE0-D3(BJ)": 1.0, "r²SCAN-D4": 1.3, "ωB97M(2)": 0.6, "CCSD(T)": 0.6}, "spread_across_methods_in_powers_of_ten": 0.7, "in_ωB97M-V": {"set_by": "the saddle", "ΔH_kJ_per_mol": 160, "log10_of_the_prefactor_of_exp(−ΔH/RT)_per_s": 12.9}}}, "species": [{"species": "TeH(tBu)", "name": "(tert-butyl)hydridotellurium", "formula": "C4H10Te", "spin": "singlet", "starts_relaxed": {"by the learned potential": 24, "by DFT, until clearly higher": 1}, "in_PBE0-D3(BJ)": {"bonds_to_the_centre": [{"ligand": "H", "count": 1, "distances_Å": {"Te–H": 1.66}, "bond_order": 0.99, "relaxed_force_constant_N_per_m": 270, "ligand's_intrinsic_charge_e": -0.03}, {"ligand": "tBu", "count": 1, "distances_Å": {"Te–C": 2.189}, "bond_order": 0.92, "relaxed_force_constant_N_per_m": 172, "ligand's_intrinsic_charge_e": -0.06}], "angles_degrees": {"C–Te–H": [94]}, "centre's_charge_e": {"intrinsic": 0.09, "Bader": 0.35}, "dipole_moment_D": 1.63, "highest_filled_level_eV": -6.0, "orbital_gap_eV": 5.25, "zero_point_energy_kJ_per_mol": 335.6, "entropy_at_298_K_J_per_mol_K": 361, "strongest_harmonic_infrared_bands_[cm⁻¹,km/mol]": [[1179, 72], [2142, 49], [3022, 67], [3031, 47], [3104, 49]], "atoms_Å": "Te 0.000 0.000 0.000; H -0.914 0.708 1.191; C 0.304 2.934 -0.775; C -0.271 1.670 -1.389; C -1.749 1.840 -1.693; C 0.495 1.284 -2.644; H 1.364 2.822 -0.544; H 0.193 3.763 -1.483; H -0.217 3.208 0.144; H -2.176 0.937 -2.130; H -2.319 2.087 -0.796; H -1.878 2.661 -2.409; H 0.399 2.087 -3.383; H 1.559 1.145 -2.443; H 0.104 0.370 -3.094"}}, {"species": "Te", "name": "tellurium atom", "formula": "Te", "spin": "triplet", "⟨S²⟩_in_ωB97M-V": 2.003, "spins_tried": ["singlet", "triplet"], "electronic_energies_of_other_low_spins_over_this_one_kJ_per_mol": {"broken-symmetry singlet (a mixture of spins, with ⟨S²⟩ = 1.01 in ωB97M-V)": {"ωB97M-V": 29.7, "PBE0-D3(BJ)": 32.4, "r²SCAN-D4": 31.2, "ωB97M(2)": 35.5}}, "in_PBE0-D3(BJ)": {"centre's_intrinsic_spin_population": 2.0, "dipole_moment_D": 0.0, "highest_filled_level_eV": -6.29, "orbital_gap_eV": 2.26, "zero_point_energy_kJ_per_mol": 0.0, "entropy_at_298_K_J_per_mol_K": 183, "atoms_Å": "Te 0.000 0.000 0.000"}}, {"species": "isobutane", "name": "isobutane", "formula": "C4H10", "smiles": "CC(C)C", "spin": "singlet"}], "run_times": ["search over shapes, conformers and spins, with the learned potential OrbMol-v2, 2 runs (14 to 15 atoms): 19 to 36 s each on 4 vCPUs (AMD EPYC).", "PBE0-D3(BJ) relaxations and vibrations, in the DFT code (15 atoms): 111 s on 8 vCPUs (AMD EPYC).", "single points in four functionals, with PBE0's charges and bond orders, in the DFT code, 2 runs (15 atoms): 85 to 204 s each on 8 vCPUs (AMD EPYC).", "PBE0-D3(BJ) relaxations and vibrations, in the DFT code, 2 runs (1 to 14 atoms): 31 to 44 s each on 4 vCPUs (AMD EPYC).", "single points in four functionals, with PBE0's charges and bond orders, in the DFT code, 3 runs (1 to 14 atoms): 12 to 52 s each on 4 vCPUs (AMD EPYC).", "PBE0 single points without and with spin–orbit coupling, in the DFT code, 4 runs (1 to 15 atoms): 10 to 23 s each on 4 vCPUs (AMD EPYC).", "CCSD(T) in a triple-zeta basis, and MP2 in a quadruple-zeta one, in the DFT code, 3 runs (14 to 15 atoms): 26 to 108 s each on 16 vCPUs (AMD EPYC, Intel Xeon).", "CCSD(T) in a triple-zeta basis, and MP2 in a quadruple-zeta one, in the DFT code (1 atoms): 10 s on 4 vCPUs (AMD EPYC).", "search for the saddle point, with the learned potential OrbMol-v2 (15 atoms): 173 s on 4 vCPUs (AMD EPYC).", "PBE0-D3(BJ) saddle search and vibrations, in the DFT code (15 atoms): 112 s on 8 vCPUs (AMD EPYC)."]}